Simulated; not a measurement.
{"formula": "InAl3As4", "space_group": "P-43m", "property": "point defect", "of": {"defect": "interstitial H"}, "method": {"name": "r²SCAN supercell at one k-point, searched from several starting structures in PBEsol, corrected for its size, and set against HSE06's band edges, with the energies of the states that are stable or nearly so from a larger supercell of 96 atoms", "program": "VASP 6.6.1, with our DFT code for the band edges and the permittivity, and pydefect 0.10.1 for the correction", "known_error": "Hydrogen's levels were 0.07 eV from measured ones on average in eight semiconductors; formation energies were 0.5 eV off for Schottky and Frenkel pairs, nearly all in halides, and a like calculation of neutral oxygen vacancies was 0.8 eV off; those tests had no larger supercell."}, "notes": ["H₂ is taken as no richer than at 1000 K and 1 bar, and all else is at 0 K.", "Only its likeliest places were calculated, so a lower one may have been missed. Only the nearest neighbours are listed, so longer bonds may be left out.", "The remaining notes are on the crystal's structure and ground state.", "The gap in r²SCAN is typically 20 to 30% too narrow, by our tests."], "caution": "Some of these results are doubtful; see the notes after them.", "structure": {"cell": {"a": 5.78}, "sites": [["In", "1a", 0, 0, 0], ["Al", "3c", 0, 0.5, 0.5], ["As", "4e", 0.2606, 0.2606, 0.2606]], "relaxed_in": "r²SCAN", "starting_structure": "an ordered model of a disordered alloy, made by putting other elements into a structure from the Materials Project or the Crystallography Open Database and relaxing it with the learned potential PET-OMat"}, "values": {"host_band_gap_eV": 2.18, "stable_charges": [1, -1], "transition_levels": [{"charges": "+1/-1", "above_valence_band_eV": 0.97, "below_conduction_band_eV": 1.21}], "formation_energy_with_fermi_level_at_valence_band_top_eV": {"+1": 1.12, "-1": 3.06}, "formation_energy_with_fermi_level_in_mid_gap_eV": 1.97, "growth_for_these_energies": {"favours_the_defect": "most", "chemical_potentials_from_elements_at_0_K_eV": {"H": -0.71}, "in_equilibrium_with": ["H₂ gas at 1000 K and 1 bar"]}}, "ground_state": {"method": "r²SCAN", "program": "our DFT code", "energy_above_hull_meV_per_atom": 11, "magnetic_order": "none"}, "notes_on_the_results": {"notes": ["Charges from +1 to −1 were calculated, in a supercell of 48 atoms whose images lie 10.0 Å apart. There, at one mean-value k-point, away from Γ, VASP relaxed 13 defect structures with PBEsol, and then, with r²SCAN, the best at each charge that the defect held. A relaxation stops, often at its first step in the second functional, once it is predicted to gain under 4 meV more in the first or 8 meV in the second, and that gain is counted. One that runs out of steps may have up to 50 meV left. The size correction (after Kumagai and Oba) uses a static permittivity of 11.2.", "Aligned by the mean electrostatic potential, HSE06's valence-band top lies 0.21 eV below r²SCAN's, and its conduction-band bottom 0.08 eV above r²SCAN's, whose gap is 1.88 eV with the supercell's settings. Unless it is said below, a deep level stays put while those edges move, so its depth changes by that edge's shift.", "With r²SCAN, VASP also relaxed the states that are stable or nearly so in a larger supercell, of 96 atoms whose images lie 14.2 Å apart, and corrected them likewise. That changed their energies by 0.00 eV at +1, −0.02 eV at 0 and −0.04 eV at −1. The results include those changes, while the structures and any other state's energy are the first cell's. Counting from the valence-band top, the first cell alone gave (+1/−1) at 0.99 eV.", "The level (+1/−1) takes more than one electron at once (negative U), and there the charge 0 lies 0.51 eV higher with its hole self-trapped (and its self-interaction taken out).", "At a charge of +1, it has 1 As at 1.50 Å. At a charge of −1, it has 2 Al at 1.83 to 1.85 Å.", "These further numbers aren't settled. The distortion that traps the hole costs 0.73 eV, so that its light would peak at 0.98 eV.", "With the Fermi level at the valence-band top, the formation energy is 2.60 eV at a charge of 0. By these runs that charge is never stable."]}, "run_times": {"this_property": ["Our DFT code, r²SCAN single point (8 atoms, 54 k-points): 5 s on 4 vCPUs (AMD EPYC).", "Our DFT code, HSE06 single point (8 atoms, 54 k-points): 14 s on 16 vCPUs (AMD EPYC).", "Our DFT code, r²SCAN single point with band energies (8 atoms, 5×5×5 k-mesh, bands at 4 k-points): 5 s on 4 vCPUs (AMD EPYC).", "Our DFT code, r²SCAN DFPT Γ-point phonons, permittivity and Born charges with their ground state (8 atoms, 5×5×5 k-mesh, further k-points of its own for the field's response): 29 s on 16 vCPUs (AMD EPYC).", "pydefect, finite-size charge corrections, 21 runs: 1 to 4 s each on 4 vCPUs (AMD EPYC), summing to 49 s.", "Its runs, timed or not, include those on the perfect crystal, and any on an element, but not those behind its hull of competing phases."]}}